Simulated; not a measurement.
{"formula": "KZnMnCl5", "space_group": "C2/c", "property": "magnetic ground state among collinear orders", "method": {"name": "r²SCAN+U+rVV10 (U = 1.7 eV on Mn)", "program": "dft", "known_error": "On oxides and halides with a U in our tests, it told rightly whether a magnet has a net moment or is an antiferromagnet in 158 of 184, missed measured ordered moments by 0.3 μB on average, and gave an order to 10 of 11 that really have none. Its competing phases and elements may have used any of our builds. Put on one zero, their energies agreed within 0.13 meV per atom in nine of ten, but about one magnetic run in fifty ended in another state."}, "notes": ["The moments are spins alone, and a site's is that within a sphere whose radius is about 0.4 of its atom's shortest bond.", "In our tests on five chlorides and bromides, the gap in r²SCAN with a U was up to 1.5 eV too narrow."], "caution": "Some of these results are doubtful; see the notes after them.", "values": {"magnetic_order": "antiferromagnetic", "kind_of_order_is_decided_in_this_method": true, "net_moment_μB_per_formula_unit": 0.0, "site_moments_μB": {"Mn": [4.43, -4.43]}, "list_of_orders": [{"order": "the ground state's order (spins opposed in all of the Mn–Mn pairs at 4.53 Å and all at 7.10 Å)", "energy_meV_per_magnetic_atom": -13.8}, {"order": "spins opposed in all of the Mn–Mn pairs at 4.53 Å and none at 7.10 Å", "energy_meV_per_magnetic_atom": -13.3}, {"order": "spins opposed in half of the Mn–Mn pairs at 4.53 Å and all at 7.10 Å", "energy_meV_per_magnetic_atom": -7.4}, {"order": "spins opposed in half of the Mn–Mn pairs at 4.53 Å and half at 7.10 Å", "energy_meV_per_magnetic_atom": -7.3}, {"order": "parallel spins", "energy_meV_per_magnetic_atom": 0}]}, "structure": {"cell": {"a": 8.501, "b": 11.373, "c": 9.056, "beta": 112.07}, "sites": [["K", "4e", 0, 0.3467, 0.25], ["Zn", "4e", 0, 0.6856, 0.25], ["Mn", "4a", 0, 0, 0], ["Cl", "4e", 0, 0.0771, 0.25], ["Cl", "8f", 0.1182, 0.2043, 0.6118], ["Cl", "8f", 0.1871, 0.4296, 0.9428]], "relaxed_in": "r²SCAN+U+rVV10 (U = 1.7 eV on Mn)", "starting_structure": "a calculated one from the Alexandria database"}, "ground_state": {"method": "r²SCAN+U+rVV10", "program": "dft", "energy_above_hull_meV_per_atom": 9}, "notes_on_the_results": {"notes": ["By their coarse meshes of k-points, the list's energies can be several meV off.", "Spins are opposed in all of the Mn–Mn pairs at 4.53 Å. The spins form alternating (1 0 −1) layers, 3.6 Å apart.", "This is the lowest state found from seven collinear starts. The list's distances and energies, per Mn, are from rougher runs with fewer k-points, on the structure relaxed from parallel spins. With the full k-points, and relaxed only where that promised a gain, this state lies 13.7 meV per Mn below parallel spins. Relaxing this order promised next to no gain, so its structure is the one to which the parallel start relaxed. The list leaves out further states, from −6.7 up."]}}